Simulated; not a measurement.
{"formula": "C10H16I2N2O2", "space_group": "P2_1/c", "property": "orbital make-up of the electronic states", "method": {"name": "r²SCAN+rVV10, with Löwdin's projections of the states", "program": "our DFT code", "known_error": "In our tests on 61 crystals, our DFT code and VASP agreed within 0.05 eV on a centre and 1 point on a share nine times in ten, but another choice of orbitals often changes a share by 10 to 60% of itself, and typically moves a centre by 0.1 eV, or by 0.3 for an early metal's d and 0.7 for a metal's p."}, "notes": ["Our DFT code projects the states on free atoms' orbitals, made orthogonal by Löwdin's method, and our own script averages over energy, so counts and shares are approximate.", "A shell's centre is the mean energy of the middle 80% of its filled states, over all its element's atoms, and its marks are the means around their 10% and 90% points. Its count includes its share of the bonds, so a formally empty shell has one too.", "Energies are from the valence-band top, and states are counted down to −12 eV. A shell may have gaps between its marks, so its centre is a mean and needn't be a level. Weight in a distant band can pull a mark far out, and the centre too.", "The shares of the highest filled and the lowest empty state are means over any states that are degenerate with them. Those within 0.3 eV can differ, since a flatter band nearby can outweigh that state.", "The rest of the states lies in shells that aren't named, such as most elements' outer s, or in no orbital, as between the atoms.", "These states are calculated without spin–orbit coupling, which would split I 5p.", "The remaining notes are on the crystal's structure and ground state.", "In a crystal of molecules, the gap in r²SCAN+rVV10 was typically 35 to 45% narrower than by G₀W₀ in our tests.", "With spin–orbit coupling a gap in r²SCAN+rVV10 is usually too narrow, so it needn't be nearer the real one than the gap without."], "caution": "Some of these results are doubtful; see the notes after them.", "values": {"filled_shells": {"C 2p": {"electrons_per_atom": 2.8, "centre_eV": -5.26, "lower_mark_eV": -10.1, "upper_mark_eV": -1.5}, "H 1s": {"electrons_per_atom": 0.5, "centre_eV": -7.17, "lower_mark_eV": -10.1, "upper_mark_eV": -3.6}, "O 2p": {"electrons_per_atom": 5.0, "centre_eV": -5.24, "lower_mark_eV": -8.4, "upper_mark_eV": -2.8}, "N 2p": {"electrons_per_atom": 3.9, "centre_eV": -8.34, "lower_mark_eV": -10.1, "upper_mark_eV": -4.8}, "I 5p": {"electrons_per_atom": 5.7, "centre_eV": -0.55, "lower_mark_eV": -1.1, "upper_mark_eV": -0.2}}, "shares_within_0.3_eV_of_the_valence_band_top_percent": {"I 5p": 86, "C 2p": 10, "O 2p": 2, "N 2p": 1, "H 1s": 1, "the rest": 1}, "shares_within_0.3_eV_of_the_conduction_band_bottom_percent": {"C 2p": 92, "H 1s": 3, "I 5p": 1, "the rest": 4}, "shares_of_the_highest_filled_state_percent": {"I 5p": 96, "O 2p": 2, "H 1s": 1, "C 2p": 1, "the rest": 1}, "shares_of_the_lowest_empty_state_percent": {"C 2p": 92, "H 1s": 2, "I 5p": 1, "the rest": 4}}, "structure": {"cell": {"a": 11.389, "b": 7.63, "c": 8.158, "beta": 107.49}, "sites": [["C", "4e", 0.0347, 0.099, 0.2223], ["C", "4e", 0.0653, 0.0033, 0.515], ["C", "4e", 0.0936, 0.5936, 0.3094], ["C", "4e", 0.1125, 0.0567, 0.3814], ["C", "4e", 0.1411, 0.5453, 0.1804], ["H", "4e", 0.0727, 0.1379, 0.1209], ["H", "4e", 0.1553, 0.6265, 0.435], ["H", "4e", 0.2108, 0.0672, 0.4028], ["H", "4e", 0.3024, 0.5995, 0.1164], ["H", "4e", 0.3092, 0.0844, 0.7298], ["H", "4e", 0.3164, 0.6139, 0.326], ["H", "4e", 0.379, 0.6045, 0.8868], ["H", "4e", 0.4474, 0.7226, 0.0405], ["O", "4e", 0.3652, 0.694, 0.966], ["N", "4e", 0.2742, 0.543, 0.2153], ["I", "4e", 0.378, 0.1195, 0.1661]], "relaxed_in": "r²SCAN+rVV10", "starting_structure": "a measured one from the Crystallography Open Database"}, "ground_state": {"method": "r²SCAN+rVV10", "program": "our DFT code", "energy_above_hull_meV_per_atom": 116, "magnetic_order": "none"}, "notes_on_the_results": {"notes": ["What a shell has below the lowest energy that is counted, as in the 2s bands of N, O and F, is left out, so its count can be short. That limit may run through a band here, so the marks and centres of C 2p, H 1s and N 2p may depend on it."]}, "run_times": {"this_property": ["Our DFT code, r²SCAN+rVV10 single point with density of states (64 atoms, 48 k-points, 280-point k-mesh for the density of states): 2.5 min on 16 vCPUs (Intel Xeon)."]}}